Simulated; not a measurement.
{"formula": "CsNO2", "space_group": "P3_121", "property": "point defect", "of": {"defect": "Na on Cs's site"}, "method": {"name": "r²SCAN supercell at one k-point, searched from several starting structures in PBEsol, corrected for its size, and set against HSE06's band edges", "program": "VASP 6.6.1, with our DFT code for the band edges and the permittivity, and pydefect 0.10.1 for the correction", "known_error": "This sort of defect wasn't checked systematically, but donors' levels deeper than 0.1 eV were 0.4 eV from measured ones on average, and anion vacancies' 0.6 eV, and localised holes were up to 0.8 eV too deep; formation energies were 0.5 eV off for Schottky and Frenkel pairs, nearly all in halides, and a like calculation of neutral oxygen vacancies was 0.8 eV off."}, "notes": ["Charges from +2 to −2 were calculated, in a supercell of 48 atoms whose images lie 9.9 Å apart. There, at one mean-value k-point, away from Γ, VASP relaxed 18 defect structures with PBEsol, and then, with r²SCAN, the best at each charge that the defect held. A relaxation stops, often at its first step in the second functional, once it is predicted to gain under 4 meV more in the first or 8 meV in the second, and that gain is counted. One that runs out of steps may have up to 50 meV left. The size correction (after Kumagai and Oba) uses a static permittivity of 6.1 to 6.8 by axis.", "The remaining notes are on the crystal's structure and ground state.", "The gap in r²SCAN is typically 20 to 30% too narrow, by our tests."], "caution": "Some of these results are doubtful; see the notes after them.", "structure": {"cell": {"a": 5.934, "c": 7.889}, "sites": [["Cs", "3a", 0.303, 0, "1/3"], ["N", "3b", 0.3166, 0, "5/6"], ["O", "6c", 0.1087, 0.4847, 0.0524]], "relaxed_in": "r²SCAN", "starting_structure": "a calculated one from the Materials Project"}, "values": {"host_band_gap_eV": 4.29, "stable_charges": [1, 0], "transition_levels": [{"charges": "+1/0", "above_valence_band_eV": 1.56, "below_conduction_band_eV": 2.73, "kind": "hole localised at the defect"}], "formation_energy_with_fermi_level_at_valence_band_top_eV": {"+1": -0.51, "0": 1.05, "-1": 5.36, "-2": 10.06}, "formation_energy_with_fermi_level_in_mid_gap_eV": 1.05, "growth_for_these_energies": {"chemical_potentials_from_elements_at_0_K_eV": {"Na": -1.33, "Cs": -1.02}, "in_equilibrium_with": ["solid CsNO₃", "solid Na₂O from the Materials Project", "solid Cs₃NO₄ from the Materials Project"]}, "unpaired_electrons": {"+1": 1, "0": 0}, "capture_of_a_carrier": {"charge_before": 1, "captures": "electron", "zero_phonon_line_eV": 2.73, "relaxation_energy_eV": 1.49, "mean_phonon_energy_meV": 121, "huang_rhys_factor": null, "classical_barrier_to_nonradiative_capture_eV": 0.26, "emission_peak_if_radiative_eV": 1.25, "emission_width_at_300_K_eV": 1.01}}, "ground_state": {"method": "r²SCAN", "program": "our DFT code", "energy_above_hull_meV_per_atom": 0, "magnetic_order": "none"}, "notes_on_the_results": {"notes": ["Aligned by the mean electrostatic potential, HSE06's valence-band top lies 0.87 eV below r²SCAN's, and its conduction-band bottom 0.64 eV above r²SCAN's, whose gap is 2.79 eV with the supercell's settings. Unless it is said below, a deep level stays put while those edges move, so its depth changes by that edge's shift.", "At the level (+1/0) the hole is localised on and around one N (one with 2 O neighbours). Its energy is taken from the orbital that it empties, in the distorted cell with that orbital filled, since r²SCAN would spread it out, and moves with the valence-band top from r²SCAN to HSE06. No negative state was found to be stable in the gap (though the crossing (0/−1) lies only 0.02 eV inside the conduction band).", "At a charge of 0, it has 5 O at 2.32 to 2.61 Å and 1 N at 3.00 Å, where Cs had 8 O at 3.09 to 3.47 Å and 4 N at 3.45 to 3.76 Å (of which 3 N are now 4.28 to 4.64 Å away and 3 O are now 3.70 to 4.59 Å away), and lies 1.1 Å off the site. At a charge of +1 the defect has the localised hole. 34% of its orbital is on one N, with 62% in all on two O nearby. The N's 2 bonds to O, of 1.27 Å, shorten by 0.05 Å. The angle between those two bonds opens from 116° to 131°. Farther out, one O at 4.56 Å moves most, by 1.01 Å inwards.", "At a charge of −2 it or the atoms near it can rearrange, but the best such structure that was found misses being stable by 0.41 eV where it comes nearest: it has 4 O at 2.28 to 2.46 Å and 1 N at 2.76 Å, where Cs had 8 O at 3.09 to 3.47 Å and 4 N at 3.45 to 3.76 Å (of which 3 N are now 3.80 to 5.04 Å away and 4 O are now 3.43 to 4.95 Å away), and lies 1.3 Å off the site.", "By these energies the crystal can't form from N₂ and O₂ at 1000 K and 1 bar (−1.03 eV for N and −1.10 eV for O), so the growth that needs the least of those gases is taken, whether or not it is the best.", "At a charge of +1 the defect can capture an electron from the conduction-band bottom, which frees 2.73 eV. The atoms then move, by 10.1 amu^½ Å in mass-weighted distance, and give 1.49 eV to phonons, so the emission peaks at 1.25 eV. Of that relaxation, 0.41 eV is the correction for the cell's size, mostly for the ions' polarisation beyond it. The motion and its forces are only those within the cell. By the forces that set off that motion, the phonons' mean energy is 121 meV, and so the Huang–Rhys factor is 12. That makes the band 1.00 eV wide at half its height in the cold, and 1.01 eV at 300 K. The two states' parabolas cross 0.26 eV up, which is the classical barrier to capture without light. Any error in HSE06's gap passes into these energies. Stiff modes rule the phonons' mean energy, and far softer ones the atoms' motion, so that Huang–Rhys factor can't be trusted. The electron is taken from its band's edge, though by this method it first traps itself in this crystal, by 1.29 eV, which would lower the zero-phonon line by as much. In our tests in GaN, this method's emission peaks were 0.15 to 0.9 eV too low.", "By this method a hole also traps itself in the perfect crystal, by 1.28 eV, so no more than the rest of its depth binds it to the defect.", "With the Fermi level less than 0.51 eV above the valence-band top its energy is below zero, so it would form until it had pushed the Fermi level back.", "At a charge of −1, where it isn't stable, the last carriers may be the band's own, which only so small a cell holds near the defect. An electron that might trap itself beside it wasn't sought. Only the nearest neighbours are listed, so longer bonds may be left out. HSE06 often makes so wide a gap too narrow, by a few tenths of an eV or, in the widest, by over 2 eV, so levels may lie further from one edge or both than is given, and one just inside the true gap may be missed. The edges' error also passes into the formation energies of charged states, and of those with a shallow or localised carrier."]}, "run_times": {"this_property": ["Our DFT code, r²SCAN single point (12 atoms, 36 k-points): 9 s on 4 vCPUs (Intel Xeon).", "Our DFT code, HSE06 single point with band energies (12 atoms, 36 k-points, bands at 3 k-points): 27 s on 16 vCPUs (AMD EPYC).", "Our DFT code, r²SCAN single point with band energies (12 atoms, 100 k-points, bands at 4 k-points): 20 s on 4 vCPUs (Intel Xeon).", "Our DFT code, r²SCAN DFPT Γ-point phonons, permittivity and Born charges with their ground state (12 atoms, 100 k-points, further k-points of its own for the field's response): 17 s on 16 vCPUs (AMD EPYC).", "pydefect, finite-size charge corrections, 33 runs: 2 to 4 s each on 4 vCPUs, summing to 79 s.", "Its runs, timed or not, include those on the perfect crystal, and any on an element, but not those behind its hull of competing phases."]}}